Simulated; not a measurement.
{"film": "Mo", "face": "Mo(110)", "precursor": "MoO2I2", "co_reactants": ["(CH3)3CNH2"], "about": "A calculated cycle of thermal atomic layer deposition (ALD), in growth on one face of the film itself, so it says nothing of nucleation on another material. Its values are calculated, and use a measurement only where they say so. The precursor and the process may never have been tried, and volatility wasn't calculated. * marks an adsorbed species, (g) a gas and (s) a solid. Formulas show which atoms are joined, and no multiple bonds.", "caveat": "In rev-vdW-DF2's tests of this slab with Cl, CO and an adatom, a finer k-mesh than the energies' moved an energy of adsorption by up to 0.03 eV (1.5%), a wider cell (where the site was the same) by 0.02 eV (0.8%), and more held layers by 0.02 eV (0.9%), where the percentages are of those energies' mean size.", "series": ["Thermal ALD on Mo(110) with (CH3)3CNH2, in which the metal's precursor changes", "Thermal ALD on Mo(110) from MoO2I2, in which the co-reactant changes", "Thermal ALD from MoO2I2 and (CH3)3CNH2, in which the film or its face changes"], "conditions": "MoO2I2 at 10 Pa for 2 s, then (CH3)3CNH2 at 100 Pa for 10 s, each followed by 5 s in vacuum.", "method": {"slab": "The slab was cut from the crystal at rev-vdW-DF2's lattice (a = 3.149 Å), and is 6.7 Å thick, with its lowest 50% of atoms held.", "dft": "Plane-wave PAW DFT in our DFT code. Each adsorbed fragment and each step was calculated alone on a slab about 11 to 14 Å wide. Learned potentials proposed poses and paths, and rev-vdW-DF2 gave the structures and the adsorbates' harmonic vibrations. r²SCAN+rVV10, optB88-vdW and RPBE are single points on those. optB88-vdW is close kin to rev-vdW-DF2, so their agreement shows little. RPBE has no dispersion, and can leave a molecule unbound on those structures, which acts as a false barrier to its landing, so its kinetics means little for bulky precursors.", "network": "The steps were listed by rule: the loss of each ligand, the scissions of small fragments, chosen transfers of H and of ligands, and the ways to volatile products. A step outside that list may be faster. A metal complex or silane that any of our cycles doses is taken only in the pose in which it lands, even where a step makes it on the face. Some have a form that is lower by 0.2 to about 2 eV, so such a step can be far too slow. A larger ligand breaks down only by the one or two routes that a rough search with the learned potential PET-MAD found easiest, and takes H in one order. That choice matters: for one Ru precursor, adding other cycles' carbon fragments cut the growth 7 to 600 times, and the precursor's own deposition thousands of times.", "rates": "Harmonic transition-state theory, on the adsorbates' own modes less a saddle's lowest, with those under 50 cm⁻¹ raised to that, and ideal gases with their full entropy. There's no tunnelling, and equivalent paths count once. Diffusion and a molecule's landing in its adsorbed state are assumed to have no barrier. An atom joins or leaves a solid, with no barrier, as a bare adatom. On a flat face a lone one usually lies well above the solid, so the last ligand may leave more easily at a real step or island. A metal atom can also do so with one of the face's O, as at a kink, and in a further run with one halogen. Either can give etching, which may or may not be real. Where DFT's layers of a compound film's own elements, or of Al or Zn, gather into islands, atoms also pass straight between those and the solids, which can speed etching as well as growth, though a step's values are a lone adatom's. Other atoms first have to leave theirs.", "simulation": "Our own mean-field rate equations, with 15 sites a nm² and nothing fitted to measurements, ran from the clean face for up to 100 cycles. Residues can go on building up for thousands, so even a growth that isn't marked as still changing may later fall, or stop. By-products never return, one with a metal, Si or B but no C or H leaves no faster than its vapour pressure in that functional allows (where it isn't also a reactant, and the calculated solids and 100 Pa of O2 can make it up; RPBE's is often many powers of ten above the others', and can give false etching), and the face keeps its structure. In a cycle, residues stay on top and block the face, and a solid that their chemical potentials favour is only noted. The precursor was also run by itself, on the steps that all its cycles on this face share, and once more with its metal's carbides, nitrides, oxides and phosphides free to grow and one atomic layer of the film within reach. Any carbon of its own can also become graphite, with no barrier, in a third such run, and in no other. In those three its own O, and its N except on a nitride, are crowded as its other fragments are. No other solid has a surface of its own, so the model can miss the growth of an oxide that ends a real window. The cycles ended sooner only where they repeated exactly, or were very slow to integrate. Any others are marked as still changing if their deposit varied by over 5% plus 0.005 atoms a nm² in the last 30, unless they swing. A swing's mean can depend on the time steps. Bare foreign adatoms that are under 1e-20 a site name no solid, unless the face also holds islands of them, or bare carbon chains. A gas whose solids weren't calculated is assumed to have another halide's vapour pressure: MoOI4 takes MoOBr4's. In rev-vdW-DF2 at 300 °C, 37 pairs of one metal's like chlorides, bromides and iodides, of which at least one was under 100 Pa, differed by a mean 0.8 powers of ten (6% of the free energy of vaporisation), and Mo's and Rh's fluorides by up to 4.", "crowding": "A fragment's binding weakens as in DFT's layers of it, or of one with the same two or more atoms other than H, and steeply beyond the densest, which a small cell can make too sharp for a large ligand. Any other, and NH3, is raised by the layer's spreading pressure times its van der Waals footprint, and if it's volatile by at most its binding. Any attraction in DFT's layers is left out, unless single atoms gather into islands. A gas with a calculated vapour pressure counts as volatile above 1e-4 Pa, a sharp switch that can itself start or stop the growth. Only this cycle's own layers lend their curves, so another cycle on this face may crowd the same fragment differently. A molecule that may lie on top of the layer takes almost no room, so one that evaporates slowly can pile up past a layer. A metal complex's saddle is raised as its reactants are, and any other by the mean of its two sides. There are no hydrogen bonds between unlike species, so NH3 and H2O are hindered too much. In 5678 of our rev-vdW-DF2 calculations of a fragment or a saddle in a layer of another, made after this rule was chosen, the mean rise was 0.52 eV, and 0.80 eV by this rule, whose mean error was 0.50 eV (77% of the rises' mean size). 40% of those layers were of O, CO, Cl or F, and 75% on pure metals. A full layer can jam, since a step's products need their whole size in it, which can give a false lack of growth. Growth can be very sensitive to those sizes: making one residue 7% smaller cut one cycle's a hundredfold, and giving fragments that differ only in H their own sizes, in place of one, moved some onsets by over 200 K, in several functionals alike. The model also assumes that H crowds only H, that bare metal atoms crowd only each other, that a co-reactant's own O, N, halogen, Si, B, Al or Zn species crowd only each other (but for O beside a halide or oxide precursor), and that all the rest crowd each other. In DFT's layers those groups do crowd each other. The assumption stands in for a real layer's defects and for reactions on top of it, so the groups' amounts can add up to more than a real face holds. One further run has a single group. Where a layer was calculated in two cells, and its lone fragment binds more strongly in the wider one than in the narrower, that gain is left out, as is any smaller repulsion."}, "checks_against_measurements": ["This model missed our pass mark against published processes (70% of each outcome right, and temperatures within 50 K, better than guessing their median and 75% in order). So did an earlier version, whose cases guided its changes. It ran at its own doses, on flat faces, and is fitted to no case, but wasn't built blind to any. Growth counted, self-limited or not, at any temperature that the paper tried, unless one foreign solid stayed favoured. The figures are rev-vdW-DF2's. Its new cases are too few for a pass. Of 6 processes that grew the metal, it grew it in 3, but all of those are just old cases with one more dose. In 6 that grew an oxide or a nitride, it grew no metal, but nothing else either. For 7 precursors, its temperatures of decomposition were a mean 219 K from the published ones (42% of the absolute temperature; +162 K with its sign), or 120 K (23%; +40 K) if their carbon can become graphite, against 85 K for guessing their median. Many of the published ones are only upper bounds, and one is disputed. On the old cases, which are no test of the changes, it grew the metal in 19 of the 24 that did (RPBE in 4, and rev-vdW-DF2 in 2 if every adsorbate crowds every other), and wrongly in 3 of the 11 that didn't. It was off by 78 K (16%; +58 K) in 18 lowest reported temperatures of growth, against 47 K for guessing, and by 267 K (50%; +255 K) in 8 of decomposition, or 126 K (24%; +37 K) with graphite, against 86 K. Temperatures outside 50 to 650 °C count as those ends, and without graphite 9 of the 15 precursors didn't decompose below 650 °C. Most of the processes that grew the metal burn the ligands of Ru, Rh or Ir, and none confirms the model's growth from a chloride, or of a silicide or an aluminide.", "Against the tabulated enthalpies of 26 whole reactions of 12 precursors (halides, carbonyls and RuO₄), for each molecule of precursor, the mean absolute error was 1.57 eV (47% of the mean size) in rev-vdW-DF2, 1.59 (47%) in r²SCAN+rVV10, 1.94 (57%) in optB88-vdW and 1.76 (52%) in RPBE. Every one was too far uphill in every method, so the methods' spread doesn't show this error. VASP repeated three of them in all but RPBE, and was a further 0.05 to 0.36 eV uphill (2% to 13% of the error). In rev-vdW-DF2, 93 differences between them of over 0.3 eV (5.1 on average) were 15% off, and 95% had the right sign. So rev-vdW-DF2 missed our pass mark (0.5 eV and 15%). For 3 that burn two precursors' ligands, the mean absolute error was 5.53 eV (8.9% of the mean size) in rev-vdW-DF2, 4.46 (7.1%) in r²SCAN+rVV10, 5.67 (9.1%) in optB88-vdW and 4.88 (7.8%) in RPBE. So rev-vdW-DF2 missed our pass mark (the same).", "Against 15 barriers of small molecules on Ru, Rh, Ir and NiAl, derived from measurements (three are those of functionals that match molecular beams, one of them RPBE), the mean absolute error was 0.41 eV (46% of the mean size) in rev-vdW-DF2, 0.50 (55%) in r²SCAN+rVV10, 0.35 (39%) in optB88-vdW and 0.16 (18%) in RPBE. On average rev-vdW-DF2 put the 7 from the gas 0.56 eV (77%) too low, the 5 splittings on the surface 0.29 eV (31%) too low and the 3 recombinations 0.28 eV (22%) too high. In rev-vdW-DF2, 29 differences between them of over 0.2 eV (0.87 on average) were 58% off, and 86% had the right sign. So rev-vdW-DF2 missed our pass mark (0.2 eV and 25%, with differences under 50% off and 85% right in sign). RPBE met it. Trends between faces are barely tested. No measured case had a halogen, a precursor or a large ligand, or was on Mo or a silicide.", "Against 9 binding energies of H, O and small molecules on Ru, Rh and Ir, derived from measurements, the mean absolute error was 0.33 eV (29% of the mean size) in rev-vdW-DF2, 0.49 (43%) in r²SCAN+rVV10, 0.33 (29%) in optB88-vdW and 0.29 (25%) in RPBE. In rev-vdW-DF2, all of them were too strong. RPBE's error is mostly that of NH₃ and two alkanes, which it binds too weakly or not at all. In rev-vdW-DF2, 7 differences between them of over 0.2 eV (0.61 on average) were 25% off, and 100% had the right sign. So rev-vdW-DF2 missed our pass mark (0.2 eV and 25%, with differences under 50% off and 85% right in sign). Trends between faces are barely tested. No measured case had a halogen, a precursor or a large ligand, or was on Mo or a compound."], "this_network": {"fragments": 112, "steps": {"with a saddle": 204, "with no saddle on their lowest proposed path": 4, "with an estimated top": 5, "dropped, since a fragment of theirs falls apart by itself": 4, "left out for want of a value": 2}, "layers": 17, "left_out": ["MoI* + H* → Mo* + HI*", "NH3* + I* → NH2* + HI*"]}, "how_steps_are_given": "Each functional's list is the reaction energy and the barrier (electronic, in eV), and log10 of the rate constant per second at 200, 300 and 400 °C. All are for the bare face, and count from reactants that lie apart, so crowding changes them. A rate is the constant times each reactant's coverage, and a landing's is for one site at its dose's pressure. The bonds and the prefactor are rev-vdW-DF2's, and the prefactor goes with the electronic barrier at 300 °C. The lists of fastest steps rank only scissions, chosen transfers and desorption, and not additions or most other reverse steps, which may be faster.", "cycle": {"simulation": "rev-vdW-DF2's at 400 °C", "outcome": "no growth of Mo, with solid MoO2 favoured", "route": "A closed route for one unit of film, which doesn't run at any useful rate. It's pieced together from the commonest steps in any of that simulation's cycles, with a preference for taking up a co-reactant and for ordinary by-products.", "net": {"reaction": "MoO2I2(g) + 2/9 (CH3)3CNH2(g) → Mo(s) + 8/9 CO2(g) + 1/9 N2(g) + 2/9 H2O(g) + 2 HI(g)", "electronic energy, and free energy at 200, 300 and 400 °C with each gas at 1 bar, in eV": {"rev-vdW-DF2": [1.95, 0.49, 0.24, -0.01], "r²SCAN+rVV10": [2.05, 0.59, 0.34, 0.09], "optB88-vdW": [2.17, 0.72, 0.46, 0.21], "RPBE": [2.06, 0.61, 0.35, 0.1]}, "agreement": "The functionals agree on the sign at 300 °C, where they differ by up to 0.22 eV, or 63% of its mean size.", "by_other_methods": {"about": "Enthalpy at 298 K, partly from measurement. The gases and the solid's free atoms are in each method, in Gaussians, with rev-vdW-DF2's vibrations. The atoms condense by their elements' measured enthalpies of sublimation (CRC Handbook, 2000), and a compound forms from its elements in rev-vdW-DF2. It has no spin–orbit coupling, whose lowering of a heavy atom would put deposition further downhill. No rate or simulation uses it. Against the tabulated enthalpies of 12 reductions of gaseous halides and oxides by H₂, the mean absolute error was 0.46 eV (20% of the mean size) in ωB97M-V, 0.55 (23%) in ωB97M(2) and 0.35 (15%) in CCSD(T). So ωB97M-V missed our pass mark (0.5 eV and 15%). On the 26 reactions by which the slabs' methods were checked, the mean absolute error was 0.72 eV (21% of the mean size) in ωB97M-V, 0.85 (25%) in ωB97M(2) and 0.32 (9.4%) in CCSD(T). On the 3 that burn ligands, the mean absolute error was 1.68 eV (2.7% of the mean size) in ωB97M-V, 1.68 (2.7%) in ωB97M(2) and 0.32 (2.1%) in CCSD(T) (on the 1 that gave a value). No scored case had Rh or Ir.", "enthalpy_at_25_°C_eV": {"CCSD(T)": 0.65, "ωB97M-V": -0.04, "ωB97M(2)": 1.12}}}, "doses": [{"dose": "MoO2I2", "sum": "MoO2I2(g) + 2/11 (CH3)3CNH2* → Mo(s) + 8/11 CO2(g) + 1/11 N2(g) + 2 HI(g) + 6/11 O*", "steps": [{"step": "MoO2I2(g) → MoO2I2*", "rev-vdW-DF2": [-6.28, 0.0, 3.6, 3.6, 3.5], "r²SCAN+rVV10": [-7.0, 0.0, 3.6, 3.6, 3.5], "optB88-vdW": [-6.14, 0.0, 3.6, 3.6, 3.5], "RPBE": [-4.01, 0.0, 3.6, 3.6, 3.5]}, {"step": "MoO2I2* → MoO2I* + I*", "times": "5/11", "rev-vdW-DF2": [-0.36, 0.35, 9.0, 9.6, 10.1], "r²SCAN+rVV10": [-0.3, 0.39, 8.6, 9.3, 9.8], "optB88-vdW": [-0.38, 0.29, 9.6, 10.2, 10.5], "RPBE": [-0.38, 0.33, 9.2, 9.8], "bonds_at_the_saddle": "Mo–I 3.85 Å", "log10_prefactor": 12.7}, {"step": "MoO2I* → MoO2* + I*", "rev-vdW-DF2": [-0.18, 0.1, 11.1, 11.3, 11.4], "r²SCAN+rVV10": [-0.19, 0.12, 10.9, 11.1, 11.3], "optB88-vdW": [-0.18, 0.08, 11.4, 11.5, 11.6], "RPBE": [-0.21, 0.06, 11.5, 11.6, 11.7], "bonds_at_the_saddle": "Mo–I 4.12 Å", "log10_prefactor": 12.2}, {"step": "MoO2* → MoO* + O*", "rev-vdW-DF2": [0.02, 10.8, 11.1, 11.3], "r²SCAN+rVV10": [-0.01, 10.8, 11.1, 11.3], "optB88-vdW": [-0.01, 0.15, 11.0, 11.3, 11.5], "RPBE": [-0.07, 0.07, 11.8, 11.9, 12.0], "bonds_at_the_saddle": "Mo–O 3.15 Å", "log10_prefactor": 12.6}, {"step": "MoO* → Mo(s) + O*, as at a kink, with no saddle by assumption", "reaction_energy_eV": {"rev-vdW-DF2": -1.58, "r²SCAN+rVV10": -1.63, "optB88-vdW": -1.51, "RPBE": -1.52}}, {"step": "(CH3)3CNH2* + O* → (CH3)3CNH* + OH*", "times": "2/11", "rev-vdW-DF2": [0.24, 0.91, 3.8, 5.3, 6.4], "r²SCAN+rVV10": [0.2, 0.93, 3.6, 5.1, 6.2], "optB88-vdW": [0.28, 0.92, 3.7, 5.2, 6.3], "RPBE": [0.53, 1.04, 2.4, 4.2, 5.4], "bonds_at_the_saddle": "N–H 1.75 Å, H–O 1.04 Å", "log10_prefactor": 13.3}, {"step": "(CH3)3CNH* + O* → (CH3)3CN* + OH*", "times": "2/11", "rev-vdW-DF2": [0.0, 0.94, 4.5, 6.0, 7.1], "r²SCAN+rVV10": [-0.05, 0.95, 4.3, 5.9, 7.0], "optB88-vdW": [-0.01, 0.97, 4.1, 5.7, 6.8], "RPBE": [0.06, 1.05, 3.2, 5.0, 6.2], "bonds_at_the_saddle": "N–H 1.39 Å, H–O 1.22 Å", "log10_prefactor": 14.2}, {"step": "(CH3)3CN* + O* → CH3C(CH2)(CH3)N* + OH*", "times": "2/11", "rev-vdW-DF2": [0.86, 1.57, -3.4, -0.7, 1.2], "r²SCAN+rVV10": [0.85, 1.62, -3.9, -1.1, 0.8], "optB88-vdW": [0.96, 1.66, -4.3, -1.5, 0.6], "RPBE": [1.1, 1.77, -5.5, -2.5, -0.3], "bonds_at_the_saddle": "C–H 1.58 Å, H–O 1.12 Å", "log10_prefactor": 13.1}, {"step": "CH3C(CH2)(CH3)N* → CH3C(CH2)CH3* + N*", "times": "2/11", "rev-vdW-DF2": [-0.36, 0.66, 6.8, 8.0, 8.8], "r²SCAN+rVV10": [-0.44, 0.67, 6.7, 7.9, 8.7], "optB88-vdW": [-0.36, 0.67, 6.8, 7.9, 8.8], "RPBE": [-0.37, 0.68, 6.7, 7.8, 8.7], "bonds_at_the_saddle": "C–N 2.00 Å", "log10_prefactor": 13.8}, {"step": "2 N* → N2*", "times": "1/11", "rev-vdW-DF2": [1.97, 2.59, -13.7, -8.9, -5.6], "r²SCAN+rVV10": [2.1, 2.78, -15.8, -10.7, -7.0], "optB88-vdW": [2.07, 2.63, -14.1, -9.3, -5.8], "RPBE": [2.01, 2.6, -13.8, -9.0, -5.6], "bonds_at_the_saddle": "N–N 1.82 Å", "log10_prefactor": 13.8}, {"step": "N2* → N2(g)", "times": "1/11", "rev-vdW-DF2": [1.61, 1.61, -0.6, 2.4, 4.4], "r²SCAN+rVV10": [1.8, 1.8, -2.6, 0.7, 3.0], "optB88-vdW": [1.5, 1.5, 0.6, 3.3, 5.2], "RPBE": [0.78, 0.78, 8.3, 9.7, 10.6], "log10_prefactor": 16.5}, {"step": "CH3C(CH2)CH3* + O* → CH3C(CH2)CH2* + OH*", "times": "2/11", "rev-vdW-DF2": [0.22, 1.24, 0.7, 2.9, 4.4], "r²SCAN+rVV10": [0.15, 1.25, 0.6, 2.8, 4.3], "optB88-vdW": [0.32, 1.32, -0.1, 2.2, 3.8], "RPBE": [0.36, 1.34, -0.4, 1.9, 3.6], "bonds_at_the_saddle": "C–H 1.57 Å, H–O 1.18 Å", "log10_prefactor": 13.7}, {"step": "CH3C(CH2)CH2* + O* → CH3C(CH)CH2* + OH*", "times": "2/11", "rev-vdW-DF2": [0.75, 1.37, -0.4, 2.0, 3.6], "r²SCAN+rVV10": [0.76, 1.42, -1.0, 1.5, 3.2], "optB88-vdW": [0.75, 1.43, -1.1, 1.4], "RPBE": [0.74, 1.41, -0.8, 1.6, 3.3], "bonds_at_the_saddle": "C–H 1.55 Å, H–O 1.22 Å", "log10_prefactor": 14.0}, {"step": "CH3C(CH)CH2* + O* → CH3C(CH)CH* + OH*", "times": "2/11", "rev-vdW-DF2": [0.67, 1.28, 0.3, 2.6, 4.1], "r²SCAN+rVV10": [0.66, 1.34, -0.3, 2.1, 3.7], "optB88-vdW": [0.69, 1.33, -0.2, 2.1, 3.7], "RPBE": [0.7, 1.33, -0.2, 2.1, 3.8], "bonds_at_the_saddle": "C–H 1.51 Å, H–O 1.20 Å", "log10_prefactor": 13.8}, {"step": "CH3C(CH)CH* → CH3CCH* + CH*", "times": "2/11", "rev-vdW-DF2": [-1.12, 0.27, 10.2, 10.7, 11.1], "r²SCAN+rVV10": [-1.28, 0.24, 10.6, 11.0, 11.3], "optB88-vdW": [-1.09, 0.32, 9.8, 10.7], "RPBE": [-1.12, 0.32, 9.7, 10.2, 10.7], "bonds_at_the_saddle": "C–C 1.88 Å", "log10_prefactor": 13.1}, {"step": "CH3CCH* + O* → CH2CCH* + OH*", "times": "2/11", "rev-vdW-DF2": [1.23, 1.72, -4.1, -1.2, 0.9], "r²SCAN+rVV10": [1.27, 1.81, -5.1, -2.0, 0.2], "optB88-vdW": [1.28, 1.81, -5.1, -2.0, 0.2], "RPBE": [1.32, 1.84, -5.4, -2.3, 0.0], "bonds_at_the_saddle": "C–H 1.50 Å, H–O 1.18 Å", "log10_prefactor": 13.9}, {"step": "CH2CCH* + O* → CHCCH* + OH*", "times": "2/11", "rev-vdW-DF2": [0.79, 1.54, -1.8, 0.8, 2.6], "r²SCAN+rVV10": [0.75, 1.55, -1.9, 0.7, 2.5], "optB88-vdW": [0.87, 1.67, -3.2, -0.4, 1.6], "RPBE": [0.94, 1.72, -3.7, -0.8, 1.3], "bonds_at_the_saddle": "C–H 1.52 Å, H–O 1.24 Å", "log10_prefactor": 14.3}, {"step": "CHCCH* → CHC* + CH*", "times": "2/11", "rev-vdW-DF2": [-0.78, 0.51, 7.9, 8.9, 9.5], "r²SCAN+rVV10": [-0.92, 0.51, 8.0, 8.9, 9.6], "optB88-vdW": [-0.83, 0.51, 8.0, 9.0, 9.6], "RPBE": [-0.83, 0.5, 8.1, 9.0, 9.6], "bonds_at_the_saddle": "C–C 1.96 Å", "log10_prefactor": 13.4}, {"step": "OH* + I* → HI* + O*", "times": "16/11", "rev-vdW-DF2": [1.33, 1.43, -0.7, 1.7, 3.4], "r²SCAN+rVV10": [1.49, 1.59, -2.4, 0.3, 2.2], "optB88-vdW": [1.32, 1.44, -0.8, 1.6, 3.3], "RPBE": [1.26, 1.45, -0.9, 1.5, 3.2], "bonds_at_the_saddle": "I–H 1.75 Å, H–O 1.74 Å", "log10_prefactor": 14.3}, {"step": "CHC* + O* → CHCO*", "times": "2/11", "rev-vdW-DF2": [1.95, 2.68, -14.9, -10.0, -6.5], "r²SCAN+rVV10": [2.12, 2.85, -16.7, -11.5, -7.8], "optB88-vdW": [1.99, 2.72, -15.4, -6.8], "RPBE": [1.78, 2.68, -14.9, -9.9, -6.5], "bonds_at_the_saddle": "C–O 1.57 Å", "log10_prefactor": 13.6}, {"step": "CHCO* → CO* + CH*", "times": "2/11", "rev-vdW-DF2": [-0.22, 0.77, 5.6, 6.9, 7.9], "r²SCAN+rVV10": [-0.32, 0.77, 5.6, 7.0, 7.9], "optB88-vdW": [-0.26, 0.75, 5.8, 7.1, 8.1], "RPBE": [-0.28, 0.75, 5.8, 7.1, 8.1], "bonds_at_the_saddle": "C–C 1.89 Å", "log10_prefactor": 13.7}, {"step": "CH* + O* → HCO*", "times": "6/11", "rev-vdW-DF2": [1.84, 2.14, -9.7, -5.7, -2.9], "r²SCAN+rVV10": [2.01, 2.3, -11.4, -7.1, -4.1], "optB88-vdW": [1.86, 2.13, -9.7, -5.7, -2.9], "RPBE": [1.83, 2.15, -9.9, -5.8, -3.0], "bonds_at_the_saddle": "C–O 1.76 Å", "log10_prefactor": 13.1}, {"step": "HCO* → CO* + H*", "times": "6/11", "rev-vdW-DF2": [-0.12, 0.67, 7.5, 8.6, 9.4], "r²SCAN+rVV10": [-0.16, 0.69, 7.3, 8.4, 9.2], "optB88-vdW": [-0.1, 0.7, 7.2, 8.3, 9.2], "RPBE": [-0.27, 0.53, 9.0, 9.8, 10.4], "bonds_at_the_saddle": "C–H 1.42 Å", "log10_prefactor": 14.5}, {"step": "MoO2I2* + H* → MoO2I* + HI*", "times": "6/11", "note": "Its lowest proposed path only rose, with no saddle, so the barrier is a lower bound for that path.", "rev-vdW-DF2": [2.09, 2.26], "r²SCAN+rVV10": [2.36, 2.4, -11.7, -7.3, -4.2], "optB88-vdW": [2.06, 2.26], "RPBE": [1.98, 2.2, -9.7, -5.6, -2.7], "log10_prefactor": 13.8}, {"step": "CO* + O* → CO2*", "times": "8/11", "rev-vdW-DF2": [1.47, 1.74, -5.9, -2.7, -0.4], "r²SCAN+rVV10": [1.56, 1.86, -7.2, -3.8, -1.3], "optB88-vdW": [1.51, 1.76, -2.8, -0.5], "RPBE": [1.58, 1.77, -6.2, -2.9, -0.6], "bonds_at_the_saddle": "C–O 1.66 Å", "log10_prefactor": 12.6}, {"step": "CO2* → CO2(g)", "times": "8/11", "rev-vdW-DF2": [1.55, 1.55, 0.1, 3.0, 5.0], "r²SCAN+rVV10": [1.77, 1.77, -2.2, 1.0, 3.3], "optB88-vdW": [1.54, 1.54, 0.2, 5.1], "RPBE": [0.58, 0.58, 10.5, 11.6, 12.3], "log10_prefactor": 16.7}, {"step": "HI* → HI(g)", "times": "2", "rev-vdW-DF2": [0.91, 0.91, 5.8, 7.4, 8.5], "r²SCAN+rVV10": [1.01, 1.01, 4.8, 6.6, 7.8], "optB88-vdW": [0.89, 0.89, 7.6, 8.7], "RPBE": [0.32, 0.32, 12.2, 12.6, 12.9], "log10_prefactor": 15.4}]}, {"dose": "(CH3)3CNH2", "sum": "2/9 (CH3)3CNH2(g) + 6/11 O* → 2/11 (CH3)3CNH2* + 0.1616 CO2(g) + 0.0202 N2(g) + 2/9 H2O(g)", "steps": [{"step": "(CH3)3CNH2(g) → (CH3)3CNH2*", "times": "2/9", "rev-vdW-DF2": [-1.34, 0.0, 5.0, 4.9, 4.9], "r²SCAN+rVV10": [-1.49, 0.0, 5.0, 4.9, 4.9], "optB88-vdW": [-1.4, 0.0, 5.0, 4.9, 4.9], "RPBE": [-0.36, 0.0, 4.2, 3.8, 3.5]}, {"step": "(CH3)3CNH2* + O* → (CH3)3CNH* + OH*", "times": "0.0404", "values": "as above"}, {"step": "(CH3)3CNH* + O* → (CH3)3CN* + OH*", "times": "0.0404", "values": "as above"}, {"step": "(CH3)3CN* → CH3C(CH2)(CH3)N* + H*", "times": "0.0404", "rev-vdW-DF2": [-0.26, 0.86, 5.0, 6.4, 7.3], "r²SCAN+rVV10": [-0.32, 0.9, 4.6, 6.0, 7.0], "optB88-vdW": [-0.15, 0.95, 4.1, 5.6, 6.7], "RPBE": [-0.01, 1.01, 3.5, 5.1, 6.2], "bonds_at_the_saddle": "C–H 1.56 Å", "log10_prefactor": 14.0}, {"step": "CH3C(CH2)(CH3)N* → CH3C(CH2)CH3* + N*", "times": "0.0404", "values": "as above"}, {"step": "2 N* → N2*", "times": "0.0202", "values": "as above"}, {"step": "N2* → N2(g)", "times": "0.0202", "values": "as above"}, {"step": "CH3C(CH2)CH3* + O* → CH3C(CH2)CH2* + OH*", "times": "0.0404", "values": "as above"}, {"step": "CH3C(CH2)CH2* + O* → CH3C(CH)CH2* + OH*", "times": "0.0404", "values": "as above"}, {"step": "CH3C(CH)CH2* + O* → CH3C(CH)CH* + OH*", "times": "0.0404", "values": "as above"}, {"step": "CH3C(CH)CH* → CH3CCH* + CH*", "times": "0.0404", "values": "as above"}, {"step": "CH3CCH* + O* → CH2CCH* + OH*", "times": "0.0404", "values": "as above"}, {"step": "CH2CCH* + O* → CHCCH* + OH*", "times": "0.0404", "values": "as above"}, {"step": "CHCCH* → CHC* + CH*", "times": "0.0404", "values": "as above"}, {"step": "2 OH* → H2O* + O*", "times": "0.06061", "rev-vdW-DF2": [0.32, 0.55, 8.0, 8.9, 9.5], "r²SCAN+rVV10": [0.41, 0.61, 7.4, 8.4, 9.1], "optB88-vdW": [0.34, 0.58, 7.7, 8.6, 9.2], "RPBE": [0.06, 0.52, 8.4, 9.2, 9.7], "bonds_at_the_saddle": "O–H 1.19 Å, H–O 1.23 Å", "log10_prefactor": 13.7}, {"step": "CHC* + O* → CHCO*", "times": "0.0404", "values": "as above"}, {"step": "CHCO* → CO* + CH*", "times": "0.0404", "values": "as above"}, {"step": "CH* + O* → HCO*", "times": "0.1212", "values": "as above"}, {"step": "HCO* → CO* + H*", "times": "0.1212", "values": "as above"}, {"step": "CO* + O* → CO2*", "times": "0.1616", "values": "as above"}, {"step": "CO2* → CO2(g)", "times": "0.1616", "values": "as above"}, {"step": "OH* + H* → H2O*", "times": "0.1616", "rev-vdW-DF2": [1.43, 1.81, -5.2, -1.9, 0.5], "r²SCAN+rVV10": [1.58, 1.95, -6.7, -0.6], "optB88-vdW": [1.45, 1.86, -5.7, -2.3, 0.1], "RPBE": [1.17, 1.71, -4.2, -1.0, 1.2], "bonds_at_the_saddle": "O–H 1.19 Å", "log10_prefactor": 14.0}, {"step": "H2O* → H2O(g)", "times": "2/9", "rev-vdW-DF2": [0.68, 0.68, 8.4, 9.4, 10.2], "r²SCAN+rVV10": [0.79, 0.79, 7.2, 8.5, 9.3], "optB88-vdW": [0.69, 0.69, 8.3, 9.4, 10.1], "RPBE": [0.29, 0.29, 12.5, 12.9, 13.1], "log10_prefactor": 15.4}]}]}, "competing_reactions": {"fastest_steps_of_each_reactant_and_ligand": {"MoO2I2*": [{"step": "MoO2I2* → MoO2* + 2 I*, with no saddle by assumption", "note": "Many starts of MoO2I2* fell apart as they relaxed on the learned potential PET-MAD, so the simulation lets it split and rejoin with no saddle, beside any path that has one. DFT didn't test that.", "reaction_energy_eV": {"rev-vdW-DF2": -0.54, "r²SCAN+rVV10": -0.49, "optB88-vdW": -0.56, "RPBE": -0.6}}, {"step": "MoO2I2* → MoO2I* + I*", "values": "as above"}, {"step": "MoO2I2* → MoOI2* + O*", "rev-vdW-DF2": [-0.27, 0.42, 8.5, 9.2, 9.8], "r²SCAN+rVV10": [-0.24, 0.45, 8.2, 9.0, 9.6], "optB88-vdW": [-0.32, 0.4, 8.7, 9.4, 10.0], "RPBE": [-0.33, 0.38, 8.9, 9.6, 10.1], "bonds_at_the_saddle": "Mo–O 2.69 Å", "log10_prefactor": 12.9}, {"step": "MoO2I2* → MoO2I2(g)", "rev-vdW-DF2": [6.28, 6.28, -47.5, -35.9, -27.9], "r²SCAN+rVV10": [7.0, 7.0, -55.2, -42.3, -33.3], "optB88-vdW": [6.14, 6.14, -46.0, -34.7, -26.9], "RPBE": [4.01, 4.01, -23.3, -16.0, -10.9], "log10_prefactor": 19.3}], "(CH3)3CNH2*": [{"step": "(CH3)3CNH2* → (CH3)3CNH* + H*", "rev-vdW-DF2": [-0.88, 0.67, 7.3, 8.3, 8.9], "r²SCAN+rVV10": [-0.97, 0.68, 7.2, 8.2, 8.9], "optB88-vdW": [-0.83, 0.75, 6.5, 7.6, 8.4], "RPBE": [-0.57, 0.92, 4.7, 7.1], "bonds_at_the_saddle": "N–H 1.34 Å", "log10_prefactor": 14.2}, {"step": "(CH3)3CNH2* → CH3C(CH2)(CH3)NH2* + H*", "rev-vdW-DF2": [-0.56, 0.64, 6.9, 7.8, 8.5], "r²SCAN+rVV10": [-0.65, 0.66, 6.7, 7.7, 8.3], "optB88-vdW": [-0.47, 0.72, 6.0, 7.1, 7.9], "RPBE": [-0.25, 0.87, 4.5, 5.8, 6.8], "bonds_at_the_saddle": "C–H 1.54 Å", "log10_prefactor": 13.4}, {"step": "(CH3)3CNH2* → (CH3)3CNH2(g)", "rev-vdW-DF2": [1.34, 1.34, 3.3, 5.6, 7.2], "r²SCAN+rVV10": [1.49, 1.49, 1.7, 4.3], "optB88-vdW": [1.4, 1.4, 2.7, 5.1, 6.8], "RPBE": [0.36, 0.36, 13.0, 13.1, 13.1], "log10_prefactor": 17.4}]}, "the_precursor_alone": {"about": "One dose and purge of the precursor on the clean face at 400 °C, in rev-vdW-DF2's simulation.", "gases_given_off_less_taken_up_per_nm2": {"MoO2I2(g)": -11, "MoOI3(g)": 7.0, "I2(g)": 0.067, "MoOI2(g)": 0.014}, "left_on_each_nm2": {"O*": 14}, "doubt": "For its gases to leave at 400 °C, the model's crowding has to weaken their binding: MoOI3's by at least 4.2 eV. On a real face they may stay, or react in another way.", "one_of_its_routes": "MoO2I2(g) → 1/3 Mo(s) + 2/3 MoOI3(g) + 4/3 O*", "steps": [{"step": "MoO2I2(g) → MoO2I2*", "values": "as above"}, {"step": "MoO2I2* → MoOI2* + O*", "times": "2/3", "values": "as above"}, {"step": "MoO2I2* → MoO2* + 2 I*, with no saddle by assumption", "times": "1/3", "values": "as above"}, {"step": "MoOI2* + I* → MoOI3*", "times": "2/3", "rev-vdW-DF2": [0.24, 0.45, 7.8, 8.6, 9.2], "r²SCAN+rVV10": [0.24, 0.51, 7.1, 8.1, 8.7], "optB88-vdW": [0.25, 0.44, 7.9, 8.7, 9.3], "RPBE": [0.32, 0.48, 7.4, 8.3, 9.0], "bonds_at_the_saddle": "Mo–I 3.12 Å", "log10_prefactor": 12.5}, {"step": "MoOI3* → MoOI3(g)", "times": "2/3", "rev-vdW-DF2": [6.97, 6.97, -54.2, -41.4, -32.4], "r²SCAN+rVV10": [7.53, 7.53, -60.1, -46.3, -36.6], "optB88-vdW": [6.79, 6.79, -52.3, -39.8, -31.1], "RPBE": [4.58, 4.58, -28.7, -20.4, -14.5], "log10_prefactor": 19.9}, {"step": "MoO2* → MoO* + O*", "times": "1/3", "values": "as above"}, {"step": "MoO* → Mo(s) + O*, as at a kink, with no saddle by assumption", "times": "1/3", "values": "as above"}]}, "by_thermodynamics": {"about": "Each reactant's most favourable overall reaction by itself or with the film, whatever its rate, among the calculated solids and this network's gases, by rev-vdW-DF2's free energy at 300 °C.", "MoO2I2": {"reaction": "Mo(s) + MoO2I2(g) → MoI2(s) + MoO2(s)", "electronic energy, and free energy at 200, 300 and 400 °C with each gas at 1 bar, in eV": {"rev-vdW-DF2": [-2.69, -1.48, -1.24, -1.01], "r²SCAN+rVV10": [-3.13, -1.92, -1.68, -1.45], "optB88-vdW": [-2.95, -1.74, -1.5, -1.27], "RPBE": [-0.73, 0.47, 0.71, 0.95]}, "agreement": "The functionals disagree on the sign at 300 °C, where they differ by up to 2.39 eV, or 186% of its mean size."}, "(CH3)3CNH2": {"reaction": "10 Mo(s) + (CH3)3CNH2(g) → 4 Mo2C(s) + Mo2N(s) + 11/2 H2(g)", "electronic energy, and free energy at 200, 300 and 400 °C with each gas at 1 bar, in eV": {"rev-vdW-DF2": [-1.01, -4.74, -5.25, -5.78], "r²SCAN+rVV10": [-0.18, -3.91, -4.42, -4.95], "optB88-vdW": [-0.9, -4.63, -5.13, -5.66], "RPBE": [0.59, -3.14, -3.65, -4.18]}, "agreement": "The functionals agree on the sign at 300 °C, where they differ by up to 1.60 eV, or 35% of its mean size."}}, "decomposition_in_the_gas": {"method": "Single points in Gaussian bases in our DFT code, on PBE0-D3(BJ) structures, for the single steps that a search with the learned potential OrbMol-v2 found likeliest. Saddles have transition-state theory's rates, and bonds that break without one a ceiling, from rejoining at every collision. The rates are for 10 Pa of the vapour in 100 Pa of N2, and are forward ones alone, so less is lost where the products rejoin. Surfaces, chains and routes of several steps aren't counted, and can be far faster. Against 5 measured rates of silanes' and aluminium alkyls' eliminations at high pressure, the rates were off by a mean factor of 18.1 in ωB97M-V, 19.8 in PBE0-D3(BJ) and 86.0 in r²SCAN-D4. As free-energy barriers, in ωB97M-V, 8 differences between them of over 0.2 eV (0.68 on average) were 29% off, and 100% had the right sign. So ωB97M-V missed our pass mark (tenfold, with differences under 50% off and 85% right in sign). No transition metal's rate was checked, nor the slowing at low pressure. These rates aren't in the simulation.", "MoO2I2": {"fastest_at_400_°C": "MoO2I2 → MoO2I + I", "log10 of a ceiling on the calculated channels' forward rate per second at 200, 300 and 400 °C": {"ωB97M-V": [-12.8, -8.4, -5.3], "PBE0-D3(BJ)": [-15.4, -10.5, -7.0], "r²SCAN-D4": [-16.6, -11.4, -7.8], "ωB97M(2)": [-16.1, -11.0, -7.5], "CCSD(T)": [-15.3, -6.9]}}, "(CH3)3CNH2": {"fastest_at_400_°C": "(CH3)3CNH2 → CH3C(CH3)NH2 + CH3", "log10 of a ceiling on the calculated channels' forward rate per second at 200, 300 and 400 °C": {"ωB97M-V": [-17.9, -11.6, -7.0], "PBE0-D3(BJ)": [-16.1, -9.9, -5.6], "r²SCAN-D4": [-13.8, -7.9, -3.9], "ωB97M(2)": [-18.6, -12.3, -7.6], "CCSD(T)": [-18.3, -11.8, -7.1]}}}}, "simulated_growth": {"about": "Simulated every 25 °C. Growth is the metal's atoms a nm² in the last cycle, and counts from 0.15. It's unlimited, as in chemical vapour deposition, if it's over 30 or if a dose of the precursor by itself still deposits over a quarter as much after 200 to 1,900 s of it, on the shared steps, which lack any traps or routes that this cycle's add. That deposit may then still be changing, by tenfold or more. What one reactant deposits otherwise is named at about that share, and etching is a net loss of the metal. Such rates assume an endless supply of gas. Self-limited growth needn't be saturated, since the cycle may clear the residues that stop a reactant by itself. A window is where growth is self-limited, the metal's share of the deposit is within 9 at.% of the film's, the precursor doesn't go on depositing with its residues, and no foreign solid is named. One is named only if it's favoured at the end of every dose (in unlimited growth, of the precursor's), among the elements and the incomplete set of compounds, nearly all binary, that were calculated. The face also has to hold over one atom a nm² of each of its foreign elements, even if only in whole ligands, so a solid may be favoured within a window too. Of several, the one that gains most for each of its atoms is named, though another may be more stable. All four functionals put every checked deposition from a halide, a carbonyl or RuO4 too far uphill, by about half of its enthalpy's mean size, so a lack of growth, or etching, may be false even where they agree.", "doubt": "In rev-vdW-DF2 MoO2I2's dose is over 10,000 times its vapour pressure at 50 to 75 °C, so it would probably just condense there. The model doesn't let it, so any growth there may be false. Near or below the simulated amounts of O*, DFT's layers rebuild the face or react, so their saturation is unsure, and a real face may go on reacting.", "rev-vdW-DF2": {"outcomes": {"50 °C": "no growth of Mo, with solid MoO2 favoured", "75 to 250 °C": "no growth of Mo", "275 to 650 °C": "no growth of Mo, with solid MoO2 favoured"}, "°C": [100, 150, 200, 250, 300, 350, 400], "Mo in a cycle": [0, 0, 0.0071, 0, 0, 0, 0], "Mo from the precursor alone": [0, 0, 0, 0, 0.0086, 0, 0], "earlier_cycles_that_did_grow_where_the_last_doesn't,_if_ten_or_more": {"275 °C": 11}, "at_400_°C_where_the_cycles_give_no_growth": {"left_on_each_nm2": {"O*": 14}}}, "r²SCAN+rVV10": {"outcomes": {"50 to 125 °C": "no growth of Mo, with solid MoO2 favoured", "150 to 300 °C": "no growth of Mo", "325 to 650 °C": "no growth of Mo, with solid MoO2 favoured"}, "°C": [100, 150, 200, 250, 300, 350, 400], "Mo in a cycle": [0, 0, 0, 0.0089, 0, 0, 0], "Mo from the precursor alone": [0, 0, 0, 0.027, 0, 0, 0], "still_changing_in_the_last_cycle": "275 °C", "at_400_°C_where_the_cycles_give_no_growth": {"left_on_each_nm2": {"O*": 14}, "most_limiting_step": "The face is still slowly filling with O, of which the doses remove less than they bring."}}, "optB88-vdW": {"outcomes": {"50 to 125 °C": "no growth of Mo, with solid MoO2 favoured", "150 to 225 °C": "no growth of Mo", "250 to 650 °C": "no growth of Mo, with solid MoO2 favoured"}, "°C": [100, 150, 200, 250, 300, 350, 400], "Mo in a cycle": [0, 0, 0.013, 0, 0, 0, 0], "Mo from the precursor alone": [0, 0, 0.012, 0.025, 0, 0, 0], "still_changing_in_the_last_cycle": "225 °C", "at_400_°C_where_the_cycles_give_no_growth": {"left_on_each_nm2": {"O*": 14}, "most_limiting_step": "The face is still slowly filling with O, of which the doses remove less than they bring."}}, "RPBE": {"outcomes": {"50 to 650 °C": "no growth of Mo"}, "°C": [100, 150, 200, 250, 300, 350, 400], "Mo in a cycle": [0, 0, 0, 0, 0, 0, 0], "Mo from the precursor alone": [0, 0, 0, 0, 0, 0, 0], "at_400_°C_where_the_cycles_give_no_growth": {"left_on_each_nm2": {"O*": 14}}}, "rev-vdW-DF2, if every adsorbate crowds every other": {"50 °C": "no growth of Mo, with solid MoO2 favoured", "75 to 250 °C": "no growth of Mo", "275 to 650 °C": "no growth of Mo, with solid MoO2 favoured"}, "rev-vdW-DF2, if a metal atom can join or leave the film with one halogen, as at a kink": {"50 °C": "no growth of Mo, with solid MoO2 favoured", "75 to 250 °C": "no growth of Mo", "275 to 650 °C": "no growth of Mo, with solid MoO2 favoured"}}, "one_simulated_cycle": {"about": "Cycle 100 of rev-vdW-DF2's simulation at 400 °C, on each nm². Only the largest amounts are given.", "doses": [{"dose": "MoO2I2", "gases_given_off_less_taken_up": {}, "left_after_its_purge": {"O*": 14}}, {"dose": "(CH3)3CNH2", "gases_given_off_less_taken_up": {}, "left_after_its_purge": {"O*": 14}}]}, "simulated_window_up_to_400_°C": {"rev-vdW-DF2": "none", "r²SCAN+rVV10": "none", "optB88-vdW": "none", "RPBE": "none", "agreement": "No functional has one.", "rev-vdW-DF2, if every adsorbate crowds every other": "none", "rev-vdW-DF2, if the steps whose tops weren't found have no barrier": "none", "rev-vdW-DF2, if a metal atom can join or leave the film with one halogen, as at a kink": "none"}}